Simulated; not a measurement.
{"formula": "PbMgNpO6", "space_group": "P-31c", "property": "refractive index and optical absorption", "method": {"name": "r²SCAN by independent particles, moved to HSE06's gap, without excitons, local fields, phonons or spin–orbit coupling", "program": "dft", "known_error": "We have no test on magnets, and in our tests on 54 other crystals with direct gaps over 1.2 eV, it missed the refractive index measured below the gap by 3% on average."}, "notes": ["Spin–orbit coupling, which is left out, splits a partly filled f shell, and may change the gap and this spectrum markedly.", "The onsets share the error of HSE06's gap. We have no test on such magnets, and in our tests on four magnetic dioxides of actinides HSE06 missed the measured gap by 0.3 eV on average.", "The remaining notes are on the crystal's structure and ground state.", "A partly filled 5f shell has several states in r²SCAN, and a calculation can end in one that is up to 0.1 eV per atom above the lowest, with another gap and another ranking of the magnetic orders.", "The ground state's moments on neptunium are the spins alone, without the orbital moments that spin–orbit coupling brings. The real moments on neptunium, and their order, may be quite different, or they may vanish.", "r²SCAN puts the filled 5f levels of neptunium too high and the empty ones too low, so the real gap may be much wider than r²SCAN's, as it was by 1.5 to 2 eV in our tests of three dioxides.", "r²SCAN can choose the wrong magnetic order, or give one to a crystal that really has none."], "caution": "Some of these results are doubtful; see the notes after them.", "structure": {"cell": {"a": 5.343, "c": 9.314}, "sites": [["Pb", "2b", 0, 0, 0], ["Mg", "2c", "1/3", "2/3", 0.25], ["Np", "2d", "2/3", "1/3", 0.25], ["O", "12i", 0.0043, 0.3435, 0.6324]], "relaxed_in": "r²SCAN", "starting_structure": "a calculated one from the Alexandria database"}, "values": {"refractive_index_at_long_wavelengths": 2.21, "electronic_permittivity": 4.87, "refractive_index_at_589_nm": 2.29, "refractive_index_at_589_nm_by_polarisation": {"across c": 2.32, "along c": 2.23}, "birefringence_at_long_wavelengths": 0.085, "birefringence_at_589_nm": 0.091, "abbe_number": 19, "onset_of_direct_absorption_at_1_per_μm_eV": 3.67, "onset_above_band_gap_eV": 1.05, "onset_of_direct_absorption_at_10_per_μm_eV": 3.96, "direct_absorption_at_589_nm_per_μm": 0, "efficiency_of_an_ideal_solar_cell_0.5_μm_thick_by_direct_absorption_percent": 1.2}, "ground_state": {"method": "r²SCAN", "program": "dft", "energy_above_hull_meV_per_atom": 66, "magnetic_order": "antiferromagnetic", "kind_of_order_is_decided_in_this_method": false}, "notes_on_the_results": {"notes": ["Every transition is moved up by 1.79 eV, which makes the least direct gap 2.89 eV, as in HSE06. The band gap in HSE06 is 2.62 eV, and without phonons nothing is absorbed between the two.", "The transition across r²SCAN's least direct gap, at Γ, is forbidden or nearly so: its Kane energy 2|p|²/m is under 0.01 eV. No transition at that point up to 3.0 eV higher has a mean Kane energy of 1 eV.", "Direct absorption that is under 1 per μm, but can still matter in a thick piece, begins at the least direct gap of 2.89 eV.", "The polarisations' onsets lie close together: their spread, from where one reaches 1 per μm to where all do, is 0.03 eV.", "Up to 10 eV, the mean ε₂, smoothed by 0.1 eV, has peaks of 5.2 at 5.4 eV and 7.9 at 7.6 eV.", "Sunlight (AM1.5G) offers 4.8 mA/cm² above the band gap of 2.62 eV, of which a film 500 nm thick on a mirror, with no reflection at its front, absorbs 0.6 by direct transitions. With only the radiative loss of a perfect absorber with that gap, a film's efficiency would be 1.2%. That is as uncertain as the absorption near the edge.", "The shift exceeds the gap that it corrects, so the strength of the absorption near the edge is uncertain. Where that absorption is strong, the index is uncertain too, even at long wavelengths. In a magnet one shift for all transitions is crude, and those within an ion's own shell, which colour many such crystals, are missing. With Pb and Np, spin–orbit coupling could lower the edge by anything from almost nothing to about 1.2 eV, and no value from this spectrum is corrected for that. If p, d or f levels of Pb and Np form a band edge, spin–orbit coupling mixes them, which can brighten a weak or forbidden transition, though not one that parity forbids. r²SCAN misplaces the f levels of Np, so the transitions from or to them are unreliable.", "The remaining notes are on the crystal's structure and ground state.", "The magnetic order is undecided, since the lowest states are too close to rank with confidence."]}, "run_times": {"this_property": ["HSE06 single point with band energies, 2 runs (18 atoms, 48 k-points, bands at 3 k-points, spin-polarised): 4.5 to 4.7 min each on 16 vCPUs (Intel Xeon).", "PBEsol+U single point, 2 runs (18 atoms, 12 k-points, spin-polarised): 18 to 19 s each on 4 vCPUs (Intel Xeon).", "PBEsol+U search for the lowest filling of the orbitals (18 atoms, 12 k-points, spin-polarised, light settings): 14 s on 4 vCPUs (Intel Xeon).", "r²SCAN single point with independent-particle optics, 2 runs (18 atoms, 196 k-points, spin-polarised): 47 s (1 k-point for the optics, 48 empty bands) and 7.4 min (76 empty bands, k·p interpolation between the k-points) on 16 vCPUs (Intel Xeon).", "Together these used 4.7 vCPU-hours."]}}